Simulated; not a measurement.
{"fragment": "Al(CH3)2Cl", "formula": "AlC2H6Cl", "covered_by": "CH3*, 12 in the cell, or 8.6 a nm²", "face": "Al₃Ta(110)", "about": "Part of a network of reactions for the thermal atomic layer deposition of Al3Ta on itself. The slab was cut from the crystal at rev-vdW-DF2's lattice (a = 3.846, c = 8.550 Å), and is 8.1 Å thick, with its lowest 57% of atoms held and Al outermost. In rev-vdW-DF2 it had the lowest surface energy of 23 endings of 9 low-index faces that aren't polar, each in its smallest cell, at chemical potentials midway between those of the film's equilibria with its two neighbouring solids. In rev-vdW-DF2's tests of this slab with Cl, CO and an adatom, a finer k-mesh than the energies' moved an energy of adsorption by up to 0.01 eV (0.7%), a wider cell (where the site was the same) by 0.01 eV (0.6%), and more held layers by 0.04 eV (2.3%), where the percentages are of those energies' mean size.", "method": "Plane-wave PAW DFT in our DFT code. rev-vdW-DF2 made the structures and vibrations, from starts that learned potentials proposed, and r²SCAN+rVV10, optB88-vdW and RPBE are single points on those structures. optB88-vdW is close kin to rev-vdW-DF2, so their agreement shows little. RPBE has no dispersion, so it binds large fragments too weakly, to the slab and to each other. A star marks what is adsorbed. Energies are electronic, with no zero-point energy unless they say so. PET-MAD ran with D3 dispersion. The slab is Al66Ta18, with its lowest 48 atoms held, in a cell of 1.40 nm² by 27.5 Å, with a dipole correction. Its k-mesh is 2×2 shifted for structures and 3×3 for energies, which are extrapolated from a Gaussian smearing of 0.2 eV. Each energy had a search for lower electronic states. rev-vdW-DF2's also tested for a magnet, and the other methods have spin only where it found one. In a bond or a structure the slab's atoms are marked (s) and the layer's (l), and z is from the slab's highest atom under the layer alone. Atoms count as bonded within 1.22 times the sum of their covalent radii plus 0.1 Å, and hollows of different stacking aren't told apart. Wavenumbers are with the slab held still, so by the reduced mass the stretch of a bond to one of its atoms is too low, by up to about half where that atom is much the lighter. The layer is held still too, so the stretch of a heavy atom's bond to one of its light atoms can be several times too low. The layer's copies are spectators, and whatever the equation names is added to them. Every structure has that same count, which stay whole on the slab but are arranged anew, and its energy is taken against the layer alone, as its own search arranged it, which needn't be the lowest way. What is added can squeeze the spectators into the rest of a small cell, which can cost more than on a wide face at this coverage. Only a metal atom that is added, bare or in a complex, may bond to spectators, and not if one of its ligands is their like. Any other bond to one counts as another species, and so as another step. Whether such a layer would form, or last at a process's temperature, isn't tested here.", "the_layer_alone_in_rev-vdW-DF2": {"copies_by_their_bonds": {"C to 1 Al": 9, "C to 1 Al and 1 Ta; H to 1 Ta": 3}}, "known_errors": ["Against 9 binding energies of H, O and small molecules on Ru, Rh and Ir, derived from measurements, the mean absolute error was 0.33 eV (29% of the mean size) in rev-vdW-DF2, 0.49 (43%) in r²SCAN+rVV10, 0.33 (29%) in optB88-vdW and 0.29 (25%) in RPBE. In rev-vdW-DF2, all of them were too strong. RPBE's error is mostly that of NH₃ and two alkanes, which it binds too weakly or not at all. In rev-vdW-DF2, 7 differences between them of over 0.2 eV (0.61 on average) were 25% off, and 100% had the right sign. So rev-vdW-DF2 missed our pass mark (0.2 eV and 25%, with differences under 50% off and 85% right in sign). Trends between faces are barely tested. No measured case had a halogen, a precursor or a large ligand, or was on Mo or a compound.", "In all 26 whole reactions that were checked against tabulated enthalpies (of metal halides, carbonyls and RuO₄), all four methods put the way from the gaseous precursor to the film too far uphill, by a mean 1.6 to 1.9 eV a molecule (47% to 57% of the mean size). Their spread doesn't show this error, and how it's shared among the steps is unknown.", "That check is of clean faces. Among spectators only two values were checked, water's binding among O on Ru and CO's barrier to burning among O on Rh (with 0.44 of a layer, against the measured 0.5), and the mean absolute error was 0.18 eV (20% of the mean size) in rev-vdW-DF2, 0.33 (37%) in r²SCAN+rVV10, 0.18 (21%) in optB88-vdW and 0.27 (30%) in RPBE. These are too few for a pass.", "A lower arrangement may exist. A fragment that is no step's reactant has seldom had such a start.", "Of 161 random states and tops on covered faces, a search twice as long from another seed found one lower by over 0.1 eV for 29 (18%), by 1.12 eV at most, and only a higher one for 25. It found one for 1 of the 2 that had none.", "In 14 random cases with no spin in the narrower cells, VASP's r²SCAN+rVV10 gave the saddles' heights over their two ends within 0.008 eV of this program's on average (1.0% of their mean size), and 0.04 eV at worst."], "search": "The learned potential PET-MAD relaxed 56 starts, and then 80 changes to the lowest. The starts brought the free molecule down onto the layer or into a hole in it, or took its poses from the clean face, so a lower form may lie behind a barrier. Some were set aside, as it bonded to a spectator (26 starts); one of the slab's atoms left its site (7 starts); it broke up (2 starts); a spectator rose out of contact with the slab (1 start). Another learned potential relaxed the lowest again. DFT relaxed 5 of the proposed structures.", "reaction": "Al(CH3)2Cl(g) → Al(CH3)2Cl*", "its_energy_eV": {"covered": {"rev-vdW-DF2": -0.55, "r²SCAN+rVV10": -0.62, "optB88-vdW": -0.69, "RPBE": 0.14, "range": "0.83 eV, 166% of their mean size (0.14 eV without RPBE)", "signs": "differ, but only by RPBE's"}, "clean": {"rev-vdW-DF2": -1.51, "r²SCAN+rVV10": -1.69, "optB88-vdW": -1.48, "RPBE": -0.62}}, "rise_from_the_clean_face_eV": {"rev-vdW-DF2": 0.96, "r²SCAN+rVV10": 1.08, "optB88-vdW": 0.78, "RPBE": 0.76, "range": "0.32 eV, 36% of their mean size (0.30 eV without RPBE)", "signs": "agree"}, "in_rev-vdW-DF2": {"bonded": "it lies clear of the slab", "bonded_on_the_clean_face": "Al to 3 Al and 1 Ta; C to 1 Al; Cl to 1 Al", "bonds_to_the_slab_Å": "none, and the nearest contact is 4.72 Å", "own_bonds_Å": {"Al1–C2": 1.95, "Al1–C6": 1.96, "Al1–Cl10": 2.16}, "bader_charge_e": -0.01, "bader_charges_e": {"Al1": 2.27, "C2": -0.73, "C6": -0.72, "Cl10": -0.82}, "work_function_eV": {"the_layer_alone": 4.65, "with_it": 4.98}, "wavenumbers_cm-1": "22 31 46 67 99 109 131 136 156 162 178 409 579 584 613 674 696 723 1188 1189 1397 1400 1404 1409 2924 2926 2988 2990 3015 3019", "to_the_nearest_spectators_Å": ["H4–H(l) 2.65", "H9–H(l) 2.67", "Al1–C(l) 2.71"], "structure_Å": "Al1 0.00 0.00 4.62; C2 -1.83 -0.63 4.86; H3 -2.01 -1.62 4.42; H4 -2.57 0.07 4.44; H5 -2.06 -0.71 5.94; C6 0.59 1.82 5.03; H7 1.57 2.06 4.59; H8 0.69 1.93 6.12; H9 -0.13 2.59 4.69; Cl10 1.55 -1.50 4.66; H(l) -4.04 0.06 2.23; H(l) -0.25 3.59 2.22; C(l) -0.13 0.16 1.92"}, "notes": ["Al(CH3)2Cl* is bound differently on the clean face (Al to 3 Al and 1 Ta; C to 1 Al; Cl to 1 Al), so the two faces' values are of unlike states."], "run_times": ["a search for a fragment's layers with the learned potential PET-MAD (172 atoms): 5,309 s on 16 vCPUs (AMD EPYC).", "anneals by molecular dynamics, and relaxations with a learned potential, and not DFT (132 atoms): 122 s on one shared H100.", "relaxations with a learned potential, and not DFT, 2 runs (132 to 142 atoms): 1 to 2 s each on one shared H100.", "rev-vdW-DF2 relaxation of a slab in our DFT code, 9 runs (132 to 142 atoms): 129 to 358 s each on 16 vCPUs (AMD EPYC).", "rev-vdW-DF2 single point on a slab in our DFT code, with a search for lower electronic states, 5 runs (132 to 142 atoms): 30 to 1,344 s each on 16 vCPUs (AMD EPYC, Intel Xeon).", "a search for a fragment's poses with the learned potential PET-MAD (94 atoms): 876 s on 16 vCPUs (AMD EPYC).", "a search for a fragment's poses among spectators with the learned potential PET-MAD (142 atoms): 1,909 s on 16 vCPUs (Intel Xeon).", "r²SCAN+rVV10 single point on a slab in our DFT code, with a search for lower electronic states, 3 runs (132 to 142 atoms): 159 to 298 s each on 16 vCPUs (AMD EPYC, Intel Xeon).", "optB88-vdW single point on a slab in our DFT code, with a search for lower electronic states, 3 runs (132 to 142 atoms): 70 to 192 s each on 16 vCPUs (AMD EPYC, Intel Xeon).", "RPBE single point on a slab in our DFT code, with a search for lower electronic states, 3 runs (132 to 142 atoms): 51 to 71 s each on 16 vCPUs (AMD EPYC, Intel Xeon).", "rev-vdW-DF2 force constants of an adsorbate by finite differences in our DFT code, 2 runs (142 atoms): 1,560 to 1,920 s each on 16 vCPUs (Intel Xeon).", "rev-vdW-DF2 relaxation with a molecule's height held in our DFT code, with the learned potential PET-MAD choosing the steps (142 atoms): 549 s on 16 vCPUs (Intel Xeon)."]}